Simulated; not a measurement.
{"property": "how strain changes a point defect's energies", "host": "B2 RuAl", "formula": "RuAl", "defect": "Mo on a site of Ru", "symbol": "Mo_Ru", "method": "Plane-wave PAW DFT, in a supercell of 128 sites with 6×6×6 k-points, Methfessel–Paxton smearing of 0.2 eV and the defect's own symmetry, at 0 K and without vibrations, dispersion or spin–orbit coupling. It started on that site and was rattled and relaxed, and no other site was searched. PBEsol relaxed the atoms to 0.005 eV/Å without strain, and to 0.01 at each strain of the series. r²SCAN and RPBE each moved the atoms again, without strain. Each method has its own lattice and elastic constants, and its cutoff's middle is 390 eV in PBEsol, 450 eV in r²SCAN and 390 eV in RPBE. Each relaxed cell was searched for lower electronic states of that symmetry. A strained one starts from the unstrained structure and magnetic order, so another form may come lower under strain. Dipoles come from the stress less the perfect supercell's, averaged over the defect's own symmetry.", "known_error": "On about 4×4×4 k-points the main method (PBEsol, or RPBE in Fe, Co and Ni) missed 63 measured volumes of solutes and vacancies in elemental metals by just over 25% of their mean size on average, with every clear sign right, which narrowly fails a mark that was set beforehand. It was worst in iron and for both vacancies that were checked, whose contractions came out about twice the measured ones. No compound was checked. The series' departures from straight lines depend on the k-mesh, and are unsure.", "definitions": "Strain and stress are positive in tension. The conventional cell's a lies along x and its b in the plane of x and y, and tensors are listed as xx, yy, zz, yz, xz and xy. The elastic dipole is minus the formation energy's slope in the strain, with the atoms' chemical potentials fixed. The relaxation volume is that energy's slope in the pressure, where 1 Å³ is 6.24 meV/GPa. It's the crystal's change of volume at a fixed number of sites. An atom's listed neighbours are only its nearest, and may leave out bonds that are over about a tenth longer. Under biaxial strain the crystal is a film on the named plane with a free face, and under uniaxial stress a bar along the named direction with free sides, both by linear elasticity.", "notes": [], "host_crystal": {"space_group": "Pm-3m", "a_b_c_Å": {"PBEsol": [2.976, 2.976, 2.976], "r²SCAN": [2.983, 2.983, 2.983], "RPBE": [3.021, 3.021, 3.021]}, "volume_per_atom_Å3": {"PBEsol": 13.18, "r²SCAN": 13.27, "RPBE": 13.79}, "bulk_modulus_GPa": {"PBEsol": 219, "r²SCAN": 221, "RPBE": 194}, "elastic_constants_in_PBEsol_GPa": {"C11": 337, "C12": 160, "C44": 136}}, "structure_in_PBEsol": {"point_group_within_0.04_Å": "m-3m", "in_words": "One Mo has 8 Al at 2.70 Å and 6 Ru at 2.87 Å, and lies on a site of Ru, which in the perfect crystal has 8 neighbours at a mean 2.58 Å.", "nearest_atoms_Å": ["Mo 0.00 0.00 0.00", "Al 1.56 1.56 1.56", "Al -1.56 1.56 1.56", "Al 1.56 1.56 -1.56", "Al -1.56 1.56 -1.56", "Al -1.56 -1.56 1.56", "Al 1.56 -1.56 1.56", "Al -1.56 -1.56 -1.56", "Al 1.56 -1.56 -1.56", "Ru 0.00 0.00 2.87", "Ru 2.87 0.00 0.00", "Ru -2.87 0.00 0.00", "Ru 0.00 0.00 -2.87", "Ru 0.00 2.87 0.00", "Ru 0.00 -2.87 0.00"]}, "Bader_charges_and_volumes_in_PBEsol": "Mo -0.32 e and 17.5 Å³; the perfect host's Al +1.95 e and 5.3 Å³; the perfect host's Ru -1.95 e and 21.1 Å³", "elastic_dipole_eV": {"PBEsol": [5.1, 5.1, 5.1, 0.0, 0.0, 0.0], "r²SCAN": [5.6, 5.6, 5.6, 0.0, 0.0, 0.0], "RPBE": [4.7, 4.7, 4.7, 0.0, 0.0, 0.0]}, "relaxation_volume_Å3": {"PBEsol": 3.7, "r²SCAN": 4.1, "RPBE": 3.9}, "slopes_of_the_formation_energy": {"meV_per_%_of_biaxial_strain": {"(0 0 1)": {"PBEsol": -54, "r²SCAN": -60, "RPBE": -50}}, "meV_per_%_of_strain_under_uniaxial_stress": {"[1 0 0]": {"PBEsol": -18, "r²SCAN": -21, "RPBE": -17}}}, "agreement_of_the_methods": "Each of the defect's volumes and slopes has 3 methods. Of the 3 that aren't close to zero, they agree on every sign, and their range is a median 17% of the largest size.", "series_in_PBEsol": {"hydrostatic_pressure": {"volume_change_%": [-1.5, 0.0, 1.5], "pressure_GPa": [3.41, 0.0, -3.17], "defect": {"change_in_formation_energy_meV": [78, 0, -76], "mean_distance_from_Mo_to_its_8_nearest_Al_Å": [2.684, 2.699, 2.714]}}, "biaxial_strain_on_(0 0 1)": {"strain_%": [-2.0, -1.0, 0.0, 1.0, 2.0], "stress_GPa": [-7.35, -3.56, 0.0, 3.35, 6.53], "volume_change_per_unit_strain": 1.05, "defect": {"change_in_formation_energy_meV": [106, 54, 0, -54, -112], "mean_distance_from_Mo_to_its_8_nearest_Al_Å": [2.678, 2.688, 2.699, 2.711, 2.724]}}, "uniaxial_stress_along_[1 0 0]": {"strain_%": [-1.0, 0.0, 1.0], "stress_GPa": [-2.4, 0.0, 2.28], "volume_change_per_unit_strain": 0.36, "defect": {"change_in_formation_energy_meV": [18, 0, -18], "mean_distance_from_Mo_to_its_8_nearest_Al_Å": [2.695, 2.699, 2.703]}}}, "run_times": ["PBEsol relaxation, in the DFT code (128 atoms): 46 s on 32 vCPUs (AMD EPYC).", "PBEsol relaxation and search for lower states of the perfect supercell, in the DFT code (128 atoms): 69 s on 32 vCPUs (AMD EPYC).", "PBEsol relaxation and search for lower states, in the DFT code (128 atoms): 511 s on 32 vCPUs (AMD EPYC).", "PBEsol relaxations and searches for lower states under strain of the perfect supercell, in the DFT code, 3 runs (128 atoms): 167 to 805 s each on 32 vCPUs (AMD EPYC).", "PBEsol relaxations and searches for lower states under strain, in the DFT code, 3 runs (128 atoms): 816 to 5,896 s each on 32 vCPUs (AMD EPYC, Intel Xeon).", "r²SCAN relaxation and search for lower states of the perfect supercell, in the DFT code (128 atoms): 114 s on 32 vCPUs (AMD EPYC).", "r²SCAN relaxation and search for lower states, in the DFT code (128 atoms): 488 s on 32 vCPUs (AMD EPYC).", "RPBE relaxation and search for lower states of the perfect supercell, in the DFT code (128 atoms): 80 s on 32 vCPUs (AMD EPYC).", "RPBE relaxation and search for lower states, in the DFT code (128 atoms): 392 s on 32 vCPUs (AMD EPYC)."]}